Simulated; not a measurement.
{"formula": "Ag4TiSe4", "space_group": "I-42m", "property": "lattice thermal conductivity", "of": {"temperature_K": 300}, "method": {"name": "harmonic phonons by finite displacements in r²SCAN+rVV10", "program": "Our DFT code for the forces and phonopy 4.13 for the interpolation, with our own scripts for the force constants and sums", "known_error": "In our tests of r²SCAN, 11 of 136 crystals with a measured structure had an imaginary mode, and in 7 crystals whose lowest mode was at 20i to 73i cm⁻¹, VASP's lay within 9 cm⁻¹ of it."}, "notes": ["Wavevectors q are in the reciprocal axes of the conventional cell.", "The remaining notes are on the crystal's structure and ground state.", "r²SCAN+rVV10 puts Cu's and Ag's filled d levels too high, so such a compound's gap is typically 0.6 to 1.1 eV too narrow, and can close."], "values": {"conductivity_W_per_m_K": null}, "structure": {"cell": {"a": 6.206, "c": 11.346}, "sites": [["Ag", "4c", 0, 0.5, 0], ["Ag", "4e", 0, 0, 0.2792], ["Ti", "2a", 0, 0, 0], ["Se", "8i", 0.226, 0.226, 0.1256]], "relaxed_in": "r²SCAN+rVV10", "starting_structure": "a calculated one, made by putting other elements into a structure from the Materials Project or the Crystallography Open Database and relaxing it with the learned potential PET-OMat"}, "ground_state": {"method": "r²SCAN+rVV10", "program": "our DFT code", "energy_above_hull_meV_per_atom": 61, "magnetic_order": "none"}, "notes_on_the_results": {"notes": ["No conductivity was calculated, since the Boltzmann equation needs every phonon to be real.", "There are imaginary modes at 3 of the 4 wavevectors that were calculated. The lowest calculated mode is 22i cm⁻¹ at q = (1/2, 1/2, 0). It has 67% of its kinetic energy on Ag and 33% on Se, and moves the atoms mostly perpendicular to c. Ag moves furthest. So the crystal would probably distort at 0 K, unless zero-point motion prevents it. Heat can make such a structure stable, which harmonic phonons can't show."]}, "run_times": {"this_property": ["Our DFT code, r²SCAN+rVV10 single point (9 atoms, 128 k-points): 21 s on 4 vCPUs (AMD EPYC).", "Our DFT code, r²SCAN+rVV10 single point, 39 runs: from 10 s (9 atoms, 128 k-points) to 35 s (18 atoms, 64 k-points) on 16 vCPUs (AMD EPYC), summing to 15 min.", "Our DFT code, r²SCAN DFPT permittivity and Born charges with their ground state (9 atoms, 75 k-points, further k-points of its own for the field's response): 17 s on 16 vCPUs (AMD EPYC).", "phonopy, phonon spectrum and thermal properties from given force constants (9 atoms): 2 s on 4 vCPUs (Intel Xeon).", "phonopy, phonon density of states from given force constants (9 atoms): 2 s on 4 vCPUs (Intel Xeon).", "Together these used 4.1 vCPU-hours."]}}